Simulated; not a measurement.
{"formula": "MgSc2S4", "space_group": "Fd-3m", "property": "point defect", "of": {"defect": "Mg vacancy"}, "method": {"name": "HSE06 supercell at one k-point, with the atoms held where r²SCAN left them after a search in PBEsol, and corrected for its size", "program": "VASP 6.6.1, with our DFT code for the band gap and the permittivities, and pydefect 0.10.1 for the correction", "known_error": "This sort of defect wasn't checked systematically, but donors' levels deeper than 0.1 eV were 0.3 eV from measured ones on average, and anion vacancies' 0.5 eV."}, "notes": ["The remaining notes are on the crystal's structure and ground state.", "The gap in r²SCAN is typically 20 to 30% too narrow, by our tests."], "caution": "Some of these results are doubtful; see the notes after them.", "structure": {"origin_choice": 2, "cell": {"a": 10.663}, "sites": [["Mg", "8a", 0.125, 0.125, 0.125], ["Sc", "16d", 0.5, 0.5, 0.5], ["S", "32e", 0.2577, 0.2577, 0.2577]], "relaxed_in": "r²SCAN", "starting_structure": "a measured one from the Crystallography Open Database"}, "values": {"host_band_gap_eV": 2.63, "stable_charges": [4, 3, 2, -2], "transition_levels": [{"charges": "+4/+3", "above_valence_band_eV": 0.06, "below_conduction_band_eV": 2.57}, {"charges": "+3/+2", "above_valence_band_eV": 0.08, "below_conduction_band_eV": 2.55}, {"charges": "+2/-2", "above_valence_band_eV": 0.83, "below_conduction_band_eV": 1.8}]}, "ground_state": {"method": "r²SCAN", "program": "our DFT code", "energy_above_hull_meV_per_atom": 0, "magnetic_order": "none"}, "notes_on_the_results": {"notes": ["Charges from +4 to −2 were calculated, in a supercell of 56 atoms whose images lie 10.7 Å apart. There, at one mean-value k-point, away from Γ, VASP relaxed 42 defect structures with PBEsol, and then, with r²SCAN, the best at each charge that the defect held. A relaxation stops, often at its first step in the second functional, once it is predicted to gain under 4 meV more in the first or 8 meV in the second, and that gain is counted. One that runs out of steps may have up to 50 meV left. The size correction (after Kumagai and Oba) uses a static permittivity of 13.9.", "VASP then ran HSE06 on seven of the defect's structures and on the perfect cell, with the atoms held. Those are the states that were stable in r²SCAN or might become so, and the hybrid hasn't tested any other charge. The valence-band top is the perfect cell's highest level, moved by r²SCAN's step from its k-point to the true top, and the gap of 2.6 eV is HSE06's by our DFT code.", "A hybrid can put a charge's structures and spins in another order than r²SCAN does, and tends to favour bonds between anions. So any other one that r²SCAN had relaxed was to be repeated too, if by r²SCAN's differences of energy it would come within 0.2 eV of being stable in HSE06, or within 0.8 eV where it has more such bonds than r²SCAN's choice. That added three runs, at a charge of +3, +2 and +1, but none of them changes the stable states.", "As the Fermi level rises through the gap, the defect's charge goes from +4 to +3, then +2, then −2. (+4/+3) lies 0.06 eV above the valence-band top and 2.57 eV below the conduction-band bottom. (+3/+2) lies 0.08 eV above the valence-band top and 2.55 eV below the conduction-band bottom. (+2/−2) lies 0.83 eV above the valence-band top and 1.80 eV below the conduction-band bottom. It takes more than one electron at once (negative U), and there the charge +1 lies 0.64 eV higher, 0 lies 1.16 eV higher and −1 lies 0.37 eV higher.", "Counting from the valence-band top, the study from r²SCAN's energies, in the same gap, has (+3/+2) at 0.17 eV; (+2/−2) unsettled at 0.73 eV. Not all of that study's levels are settled.", "At a charge of −2, its 4 nearest S (at first 2.45 Å away) move about 0.05 Å outwards. At a charge of +2, one S atom nearby moves 2.3 Å, into the empty site, and then has 2 S at 2.08 Å. At a charge of +3, with one unpaired electron and 64% of the atoms' spin on two S, one S atom nearby moves 2.6 Å, into the empty site, and then has 2 S at 2.06 Å. At a charge of +4, one S atom nearby moves 2.7 Å, into the empty site, and then has 3 S at 2.12 Å.", "At a charge of 0 or above, the vacancy's holes can bond the anions around it in many ways. So further starting structures brought those anions together, or moved one towards the empty site. The most promising new structures, if any, were also relaxed in r²SCAN, and count where it finds them clearly lower. A still lower one isn't ruled out. That near the valence-band top, and at so high a charge, (+4/+3) and (+3/+2) may not lie in the gap at all, given the error of the correction for the cell's size.", "At a charge of +4 it has in effect become S on Mg's site beside a vacancy of S. No barrier to that change was calculated, so a plain vacancy may persist, with other levels. Only the nearest neighbours are listed, so longer bonds may be left out.", "The charge +3 is stable by only 0.01 eV, which is within this method's error, so it may not be stable at all. HSE06 often makes so wide a gap too narrow, by a few tenths of an eV or, in the widest, by over 2 eV, so levels may lie further from one edge or both than is given, and one just inside the true gap may be missed."]}, "run_times": {"this_property": ["Our DFT code, r²SCAN single point (14 atoms, 3×3×3 k-mesh): 5 s on 4 vCPUs (AMD EPYC).", "Our DFT code, HSE06 single point (14 atoms, 3×3×3 k-mesh): 14 s on 16 vCPUs (AMD EPYC).", "Our DFT code, r²SCAN single point with band energies (14 atoms, 4×4×4 k-mesh, bands at 4 k-points): 10 s on 4 vCPUs (AMD EPYC).", "Our DFT code, r²SCAN DFPT Γ-point phonons, permittivity and Born charges with their ground state (14 atoms, 4×4×4 k-mesh, further k-points of its own for the field's response): 40 s on 16 vCPUs (AMD EPYC).", "pydefect, finite-size charge corrections, 60 runs: 2 to 4 s each on 4 vCPUs, summing to 2.5 min.", "Its runs, timed or not, include those on the perfect crystal, and the semilocal search for the defect's structures."]}}